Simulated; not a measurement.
{"guest": "Ta", "face": "Ti(0001)", "about": "Ta in place of Ti, from the face inwards. That bears on whether it gathers at the face of a growing film of Ti, or is buried in it.", "method": "Plane-wave PAW DFT in VASP 6.6.1, with its usual datasets at 450 eV. rev-vdW-DF2 made the structures, from the proposals of the learned potential PET-MAD. RPBE, BEEF-vdW and r²SCAN+rVV10 are single points on those, with all lengths scaled to each one's own lattice. The face is an ideal one, in a small cell with no other defect, and energies are electronic unless they say otherwise. The slab is Ti42, 11.5 Å thick with its lowest 14 atoms held, in a cell of 0.51 nm² by 25 Å. Its k-mesh is 3×3 for structures and 5×5 for energies, which are extrapolated from a Gaussian smearing of 0.2 eV, and have a dipole correction. The slab's runs have no spin, and each state was tested for a magnet from one start in rev-vdW-DF2. Against rev-vdW-DF2's, lengths are +1.8% in RPBE, +0.7% in BEEF-vdW, +0.6% in r²SCAN+rVV10. The guest is counted from solid Ta, and the atom that it replaces from solid Ti.", "search": "One Ti atom was replaced in each of 3 of its planes. At each site, PET-MAD relaxed 32 starts up to 1.5 Å off the site, and DFT the lowest one or two that stayed within 2.4 Å of it and left the other atoms on theirs. Any structure in which whole planes of the film had slid was set aside, even if lower, since these values are for the unfaulted film. The guest may be lower between the atoms, on top of the face, or where a neighbour has filled the site, none of which is sought here, and nor is any barrier.", "known_errors": ["Our check against measurements, mostly quoted ones, had only lone atoms in pure metals, with no halogen and only two on a lattice site. It added the interstitials' zero-point energies. For the deepest H's energy against the enthalpy of solution in the bulk, in 14 cases (H), rev-vdW-DF2 was off by a mean 0.11 eV (24% of their mean size), and by 21% in the changes between them, which met our mark. The first figure is 42% in RPBE, 52% in BEEF-vdW and 23% in r²SCAN+rVV10. For the face's state against the deepest, beside the enthalpy of segregation, in 15 cases (C, S, Si and H), rev-vdW-DF2 was off by a mean 0.29 eV (23% of their mean size), and by 56% in the changes between them, which missed our mark. The first figure is 25% in RPBE, 25% in BEEF-vdW and 30% in r²SCAN+rVV10. Those on a lattice site were off by 0.70 eV (50%) and 0.75 eV (79%), against measurements that we had marked beforehand as weak.", "In random samples, the differences between a case's states and tops moved by a mean 0.01 eV (1% of their mean size) and at most 0.10 eV, in 174 cases, with two more k-points each way in rev-vdW-DF2. Lone atoms' formation energies then moved by a mean 0.01 eV (1% of their mean size) and at most 0.14 eV, in 171 cases. The Bader charges' grid wasn't tested.", "Our DFT code, a second code with its own datasets, differed on the energies between states and tops by a mean 0.02 eV (1% of their mean size) and at most 0.14 eV, in 122 cases, and in r²SCAN+rVV10 by a mean 0.02 eV (1% of their mean size) and at most 0.15 eV, in 122 cases. It didn't repeat the formation energies.", "On lattice sites, a larger slab moved those differences in rev-vdW-DF2 by a mean 0.11 eV (13% of their mean size) and at most 0.53 eV, in 18 cases, and the formation energies by a mean 0.09 eV (5% of their mean size) and at most 0.59 eV, in 20 cases.", "Between the atoms, a larger slab moved those differences in rev-vdW-DF2 by a mean 0.08 eV (4% of their mean size) and at most 0.37 eV, in 9 cases, and the formation energies by a mean 0.05 eV (4% of their mean size) and at most 0.20 eV, in 9 cases.", "With three times the starts, on the same potential, 1 of 119 states and 1 of 15 tops were new or over 0.05 eV lower."], "sites": [{"site_under_the_outermost_atoms_Å": 0.0, "the_guest_lies": "in the site", "formation_energy_eV": {"rev-vdW-DF2": 0.46, "RPBE": 0.41, "BEEF-vdW": 0.46, "r²SCAN+rVV10": 0.41, "range": "0.05 eV, 11% of their mean size", "signs": "agree"}, "energy_over_that_at_4.5_Å_eV": {"rev-vdW-DF2": 0.15, "RPBE": 0.12, "BEEF-vdW": 0.15, "r²SCAN+rVV10": 0.09, "range": "0.06 eV, 47% of their mean size", "signs": "agree"}, "in_rev-vdW-DF2": {"move_off_the_site_Å": 0.18, "height_over_the_clean_face's_outermost_atoms_Å": -0.18, "nearest_neighbours_Å": {"Ti": [2.7, 2.7, 2.7, 2.9, 2.9, 2.9, 2.92, 2.92, 2.92]}, "bader_charge_e": -1.43, "largest_move_of_a_film_atom_Å": 0.11, "it_and_its_neighbours_Å": "Ta 0.00 0.00 -0.18; Ti -0.56 1.67 -2.22; Ti -1.16 -1.32 -2.22; Ti 1.73 -0.35 -2.22; Ti -2.16 1.92 0.02; Ti -0.58 -2.84 0.02; Ti 2.75 0.91 0.02; Ti -2.75 -0.95 0.05; Ti 0.55 2.86 0.05; Ti 2.20 -1.90 0.05"}}, {"site_under_the_outermost_atoms_Å": 2.2, "the_guest_lies": "in the site", "formation_energy_eV": {"rev-vdW-DF2": 0.3, "RPBE": 0.27, "BEEF-vdW": 0.3, "r²SCAN+rVV10": 0.29, "range": "0.03 eV, 10% of their mean size", "signs": "agree"}, "energy_over_that_at_4.5_Å_eV": {"rev-vdW-DF2": 0.0, "RPBE": -0.02, "BEEF-vdW": -0.01, "r²SCAN+rVV10": -0.03, "range": "0.03 eV, of values near zero", "signs": "too near zero to tell"}, "in_rev-vdW-DF2": {"move_off_the_site_Å": 0.03, "height_over_the_clean_face's_outermost_atoms_Å": -2.14, "nearest_neighbours_Å": {"Ti": [2.77, 2.77, 2.77, 2.91, 2.91, 2.91, 2.92, 2.92, 2.92, 2.92, 2.92, 2.92]}, "bader_charge_e": -1.66, "largest_move_of_a_film_atom_Å": 0.06, "it_and_its_neighbours_Å": "Ta 0.00 0.00 -2.14; Ti 1.11 1.30 0.04; Ti -1.68 0.31 0.04; Ti 0.57 -1.62 0.03; Ti 2.75 0.97 -2.16; Ti -2.21 1.89 -2.16; Ti 1.10 1.27 -4.53; Ti -0.54 -2.87 -2.16; Ti 0.56 2.86 -2.17; Ti -1.65 0.31 -4.53; Ti 0.55 -1.59 -4.53; Ti -2.76 -0.95 -2.17; Ti 2.20 -1.92 -2.17"}}, {"site_under_the_outermost_atoms_Å": 4.5, "the_guest_lies": "in the site", "formation_energy_eV": {"rev-vdW-DF2": 0.3, "RPBE": 0.29, "BEEF-vdW": 0.31, "r²SCAN+rVV10": 0.32, "range": "0.03 eV, 10% of their mean size", "signs": "agree"}, "in_rev-vdW-DF2": {"move_off_the_site_Å": 0.03, "height_over_the_clean_face's_outermost_atoms_Å": -4.49, "nearest_neighbours_Å": {"Ti": [2.88, 2.88, 2.89, 2.9, 2.9, 2.9, 2.91, 2.91, 2.91, 2.91, 2.91, 2.91]}, "bader_charge_e": -1.79, "largest_move_of_a_film_atom_Å": 0.06, "it_and_its_neighbours_Å": "Ta 0.00 0.00 -4.49; Ti 1.65 -0.32 -6.84; Ti -0.56 1.59 -6.84; Ti -1.10 -1.27 -6.84; Ti -1.09 -1.26 -2.13; Ti 1.64 -0.31 -2.13; Ti -0.55 1.58 -2.13; Ti 0.54 2.86 -4.51; Ti -2.74 -0.96 -4.51; Ti 2.20 -1.90 -4.51; Ti -2.20 1.91 -4.51; Ti 2.75 0.95 -4.51; Ti -0.56 -2.86 -4.51"}}], "doubts": ["Some of these results are doubtful; see the notes after them."], "notes_on_the_results": {"doubts": ["The clean slab is 0.02 eV lower with spin in rev-vdW-DF2, with a moment of 5.1 μB. Every method's energy includes that gain, and the structure wasn't relaxed with it.", "The state at 0.0 Å is 0.02 eV lower with spin in rev-vdW-DF2, with a moment of 4.8 μB. Every method's energy includes that gain, and the structure wasn't relaxed with it.", "The state at 2.2 Å is 0.02 eV lower with spin in rev-vdW-DF2, with a moment of 5.5 μB. Every method's energy includes that gain, and the structure wasn't relaxed with it.", "The state at 4.5 Å is 0.02 eV lower with spin in rev-vdW-DF2, with a moment of 5.3 μB. Every method's energy includes that gain, and the structure wasn't relaxed with it."]}, "run_times": ["rev-vdW-DF2 single points on a crystal at several volumes in VASP, 2 runs (1 to 2 atoms): 398 to 539 s each on 16 vCPUs (AMD EPYC).", "RPBE single points on a crystal at several volumes in VASP, 2 runs (1 to 2 atoms): 25 to 63 s each on 16 vCPUs (AMD EPYC).", "BEEF-vdW single points on a crystal at several volumes in VASP, 2 runs (1 to 2 atoms): 386 to 542 s each on 16 vCPUs (AMD EPYC).", "r²SCAN+rVV10 single points on a crystal at several volumes in VASP, 2 runs (1 to 2 atoms): 97 to 160 s each on 16 vCPUs (AMD EPYC).", "a search with the learned potential PET-MAD, 4 runs (42 atoms): 29 to 50 s each on 16 vCPUs (AMD EPYC).", "rev-vdW-DF2 relaxation of a slab in VASP, with the learned potential PET-MAD choosing the steps, 5 runs (42 atoms): 1,032 to 2,398 s each on 16 vCPUs (AMD EPYC).", "rev-vdW-DF2 single point on a slab in VASP, with Bader's charges by critic2, 4 runs (42 atoms): 1,565 to 3,262 s each on 16 vCPUs (AMD EPYC, Intel Xeon).", "RPBE, BEEF-vdW and r²SCAN+rVV10 single points on a slab in VASP, 4 runs (42 atoms): 5,010 to 7,223 s each on 16 vCPUs (AMD EPYC).", "rev-vdW-DF2 test for spin in VASP, 4 runs (42 atoms): 7,631 to 10,992 s each on 16 vCPUs (AMD EPYC)."]}